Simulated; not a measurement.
{"formula": "GdSbO2Br2", "space_group": "P4mm", "property": "orbital make-up of the electronic states", "method": {"name": "r²SCAN+rVV10, with Löwdin's projections of the states", "program": "our DFT code", "known_error": "In our tests on 61 crystals, our DFT code and VASP agreed within 0.05 eV on a centre and 1 point on a share nine times in ten, but another choice of orbitals often changes a share by 10 to 60% of itself, and typically moves a centre by 0.1 eV, or by 0.3 for an early metal's d and 0.7 for a metal's p."}, "notes": ["Our DFT code projects the states on free atoms' orbitals, made orthogonal by Löwdin's method, and our own script averages over energy, so counts and shares are approximate.", "A shell's centre is the mean energy of the middle 80% of its filled states, over all its element's atoms, and its marks are the means around their 10% and 90% points. Its count includes its share of the bonds, so a formally empty shell has one too.", "What a shell has below the lowest energy that is counted, as in the 2s bands of N, O and F, is left out, so its count can be short.", "r²SCAN puts Gd's filled 4f states about 3 eV too high, and its empty ones too low.", "Energies are from the valence-band top, and states are counted down to −12 eV, or −17 for Sb 5s. A shell may have gaps between its marks, so its centre is a mean and needn't be a level. Weight in a distant band can pull a mark far out, and the centre too.", "The shares of the highest filled and the lowest empty state are means over any states that are degenerate with them. Those within 0.3 eV can differ, since a flatter band nearby can outweigh that state.", "The rest of the states lies in shells that aren't named, such as most elements' outer s, or in no orbital, as between the atoms. Most metals' empty p shells aren't projected on, so their neighbours' counts and shares take in part of that weight.", "The d shell of Gd is wide enough to take in part of the neighbours' states, so its weight in the filled states can be too high.", "These states are calculated without spin–orbit coupling, which would split Br 4p, Gd 4f and Sb 5p.", "The remaining notes are on the crystal's structure and ground state.", "The gap in r²SCAN+rVV10 is typically 20 to 30% too narrow, by our tests.", "r²SCAN+rVV10 can choose the wrong magnetic order, or give one to a crystal that really has none."], "caution": "The crystal's structure or ground state is in some doubt; see the notes after the results.", "values": {"filled_shells": {"Gd 5d": {"electrons_per_atom": 1.3, "centre_eV": -3.74, "lower_mark_eV": -5.7, "upper_mark_eV": -1.9}, "Gd 4f": {"electrons_per_atom": 7.1, "centre_eV": -4.06, "lower_mark_eV": -4.3, "upper_mark_eV": -3.5}, "Sb 5s": {"electrons_per_atom": 1.8, "centre_eV": -6.64, "lower_mark_eV": -9.5, "upper_mark_eV": -0.4}, "Sb 5p": {"electrons_per_atom": 1.5, "centre_eV": -4.22, "lower_mark_eV": -5.6, "upper_mark_eV": -1.6}, "O 2p": {"electrons_per_atom": 4.9, "centre_eV": -3.65, "lower_mark_eV": -6.3, "upper_mark_eV": -1.9}, "Br 4p": {"electrons_per_atom": 5.4, "centre_eV": -2.26, "lower_mark_eV": -4.1, "upper_mark_eV": -0.8}}, "shares_within_0.3_eV_of_the_valence_band_top_percent": {"Br 4p": 53, "Sb 5s": 21, "O 2p": 19, "Sb 5p": 2, "Gd 5d": 2, "Gd 4f": 1, "the rest": 1}, "shares_within_0.3_eV_of_the_conduction_band_bottom_percent": {"Sb 5p": 75, "Br 4p": 6, "Gd 5d": 2, "O 2p": 1, "Sb 5s": 1, "the rest": 14}, "shares_of_the_highest_filled_state_percent": {"Br 4p": 46, "O 2p": 24, "Sb 5s": 24, "Sb 5p": 4, "Gd 4f": 1, "the rest": 1}, "shares_of_the_lowest_empty_state_percent": {"Sb 5p": 79, "Br 4p": 3, "Gd 5d": 2, "Sb 5s": 1, "the rest": 15}}, "structure": {"cell": {"a": 3.846, "c": 7.946}, "sites": [["Gd", "1a", 0, 0, 0], ["Sb", "1b", 0.5, 0.5, 0.2985], ["O", "2c", 0.5, 0, 0.1556], ["Br", "1a", 0, 0, 0.5065], ["Br", "1b", 0.5, 0.5, 0.815]], "relaxed_in": "r²SCAN+rVV10", "starting_structure": "a calculated one, made by putting other elements into a structure from the Materials Project or the Crystallography Open Database and relaxing it with the learned potential PET-OMat"}, "ground_state": {"method": "r²SCAN+rVV10", "program": "our DFT code", "energy_above_hull_meV_per_atom": 24, "magnetic_order": "antiferromagnetic"}, "notes_on_the_results": {"notes": ["The remaining notes are on the crystal's structure and ground state.", "The crystal's relaxation moved far from the starting structure."]}, "run_times": {"this_property": ["Our DFT code, r²SCAN+rVV10 single point with density of states (12 atoms, 100 k-points, 700-point k-mesh for the density of states, spin-polarised): 67 s on 16 vCPUs (Intel Xeon)."]}}